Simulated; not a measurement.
{"formula": "Lu3ScO6", "space_group": "R-3", "property": "point defect", "of": {"defect": "interstitial H"}, "method": {"name": "HSE06 supercell at one k-point, with the atoms held where r²SCAN left them after a search in PBEsol, and corrected for its size", "program": "VASP 6.6.1, with our DFT code for the band gap and the permittivities, and pydefect 0.10.1 for the correction", "known_error": "Hydrogen's levels were 0.09 eV from measured ones on average in eight semiconductors, though in wide gaps it came out deep where a shallow state is also seen."}, "notes": ["Charges from +1 to −1 were calculated, in a supercell of 80 atoms whose images lie 10.8 Å apart. There, at one mean-value k-point, away from Γ, VASP relaxed twelve defect structures with PBEsol, and then, with r²SCAN, the best at each charge that the defect held. A relaxation stops, often at its first step in the second functional, once it is predicted to gain under 4 meV more in the first or 8 meV in the second, and that gain is counted. One that runs out of steps may have up to 50 meV left. The size correction (after Kumagai and Oba) uses a static permittivity of 11.4 to 13.1 by axis.", "Only its likeliest places were calculated, so a lower one may have been missed. Only the nearest neighbours are listed, so longer bonds may be left out.", "The remaining notes are on the crystal's structure and ground state.", "The gap in r²SCAN is typically 20 to 30% too narrow, by our tests."], "caution": "Some of these results are doubtful; see the notes after them.", "structure": {"cell": {"a": 9.266, "c": 10.786}, "sites": [["Lu", "18f", 0.0411, 0.2666, 0.2062], ["Sc", "3a", 0, 0, 0], ["Sc", "3b", 0, 0, 0.5], ["O", "18f", 0.0258, 0.2112, 0.4024], ["O", "18f", 0.0279, 0.1865, 0.8771]], "relaxed_in": "r²SCAN", "starting_structure": "a guess, made by putting other elements into another crystal's structure, and relaxing or resizing it with learned potentials"}, "values": {"host_band_gap_eV": 5.95, "stable_charges": [1, -1], "transition_levels": [{"charges": "+1/-1", "above_valence_band_eV": 3.68, "below_conduction_band_eV": 2.27}]}, "ground_state": {"method": "r²SCAN", "program": "our DFT code", "energy_above_hull_meV_per_atom": 0, "magnetic_order": "none"}, "notes_on_the_results": {"notes": ["VASP then ran HSE06 on three of the defect's structures and on the perfect cell, with the atoms held. Those are the states that were stable in r²SCAN or might become so, and the hybrid hasn't tested any other charge. The valence-band top is the perfect cell's highest level, moved by r²SCAN's step from its k-point to the true top, and the gap of 6.0 eV is HSE06's by our DFT code.", "As the Fermi level rises through the gap, the defect's charge goes from +1 to −1. (+1/−1) lies 3.68 eV above the valence-band top and 2.27 eV below the conduction-band bottom. It takes more than one electron at once (negative U), and there the charge 0 lies 1.33 eV higher.", "Counting from the valence-band top, the study from r²SCAN's energies, in the same gap, has (+1/−1) at 3.54 eV.", "At a charge of +1, it has 1 O at 0.98 Å. At a charge of −1, it has 1 Sc at 2.15 Å, 3 Lu at 2.28 Å and 6 O at 2.41 to 2.53 Å.", "HSE06 often makes so wide a gap too narrow, by a few tenths of an eV or, in the widest, by over 2 eV, so levels may lie further from one edge or both than is given, and one just inside the true gap may be missed."]}, "run_times": {"this_property": ["Our DFT code, r²SCAN single point (20 atoms, 54 k-points): 12 s on 4 vCPUs (AMD EPYC).", "Our DFT code, HSE06 single point (20 atoms, 3×3×3 k-mesh): 44 s on 16 vCPUs (AMD EPYC).", "Our DFT code, r²SCAN single point with band energies (20 atoms, 81 k-points, bands at 4 k-points): 15 s on 4 vCPUs (AMD EPYC).", "Our DFT code, r²SCAN DFPT Γ-point phonons, permittivity and Born charges with their ground state (20 atoms, 54 k-points, further k-points of its own for the field's response): 61 s on 16 vCPUs (AMD EPYC).", "pydefect, finite-size charge corrections, 14 runs: 2 to 3 s each on 4 vCPUs, summing to 30 s.", "Its runs, timed or not, include those on the perfect crystal, and the semilocal search for the defect's structures."]}}